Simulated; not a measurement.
{"formula": "GeS", "space_group": "Pnma", "property": "vacancy", "of": {"defect": "Ge vacancy", "charge": 0}, "method": {"name": "r²SCAN+rVV10 supercell, relaxed in a fixed cell", "program": "dft", "known_error": "In 25 pure metals the vacancy's energy was 0.3 eV from the measured one on average and up to 1.1 eV off, and five vacancies other than O's in compounds with a gap were 0.2 to 1.1 eV too low; no alloy or metallic compound was checked, and of magnetic compounds only two oxides, whose O vacancies were 0.3 and 0.9 eV too high."}, "notes": ["It is in a supercell of 64 atoms that repeats every 11.4 Å.", "This functional tends to spread holes that may really be localised, with a distortion and a deep level, and no starting structure was made to localise a single one.", "Only the neutral defect was calculated, though in a crystal with a gap a charged one may cost less.", "The remaining notes are on the crystal's structure and ground state.", "The gap in r²SCAN+rVV10 is typically 20 to 30% too narrow, by our tests."], "caution": "Some of these results are doubtful; see the notes after them.", "values": {"formation_energy_with_its_atom_put_in_its_element_eV": 1.52, "the_same_with_no_atom_moved_eV": 1.97, "element_as": "Ge (space group Fd-3m)", "change_of_net_moment_muB": 0.0}, "structure": {"cell": {"a": 10.573, "b": 3.605, "c": 4.424}, "sites": [["Ge", "4c", 0.1244, 0.25, 0.1302], ["S", "4c", 0.3476, 0.25, 0.9902]], "relaxed_in": "r²SCAN+rVV10", "starting_structure": "a measured one from the Crystallography Open Database"}, "ground_state": {"method": "r²SCAN+rVV10", "program": "dft", "energy_above_hull_meV_per_atom": 20, "magnetic_order": "none"}, "notes_on_the_results": {"notes": ["Relaxing moves the nearest atoms: 3 S by 0.02 Å inwards on average.", "The crystal's gap in r²SCAN+rVV10 is 1.29 eV, and the vacancy leaves 2.0 holes in the valence band or near it. Electrons or holes crowd the band of so small a cell, and an estimate of that, 0.11 eV, has been taken off the energy. Even so, the vacancy's energy can lie 0.5 eV from a lone one's.", "A learned potential (PET-OMat) gave DFT its first guess, and found no other low minimum by pushing the atoms around this vacancy. Two further starting structures for DFT had a new bond between two of the vacancy's anions. Those gave no clearly lower form.", "The crystal lies above a mixture that has elemental Ge, so Ge's chemical potential in it may be above the element's, which would raise the energy by as much."]}, "run_times": {"this_property": ["The learned potential PET-OMat, relaxations of a supercell with a vacancy (63 atoms, 1 defect position): 34 s on 16 vCPUs (AMD EPYC).", "r²SCAN+rVV10 relaxation in a fixed cell, 4 runs (9 k-points): from 32 s (64 atoms, 5 steps) to 84 s (63 atoms, 9 steps) on 16 vCPUs (AMD EPYC), summing to 3.7 min.", "r²SCAN+rVV10 single point, 8 runs (63 atoms): from 22 s (9 k-points) to 88 s (9 k-points, spin-polarised) on 16 vCPUs (AMD EPYC), summing to 7.8 min.", "r²SCAN+rVV10 single point, 2 runs (8 atoms): 10 s (72 k-points) and 12 s (128 k-points) on 4 vCPUs (Intel Xeon).", "Together these used 3.2 vCPU-hours.", "Its runs, timed or not, include those on the perfect crystal, but not any shared ones behind its element's energy."]}}